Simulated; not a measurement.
{"property": "migration barrier of a dopant or an impurity", "host": "Ga2O3", "host_structure": "β-phase", "guest": "Br", "defect": "interstitial Br", "charge": -1, "unpaired_electrons": 0, "choice_of_charge": "A rough first look in r²SCAN tried the charges +1 and −1. This one was taken as the lowest of those over part of the gap. It needn't be the stable one at a given Fermi level.", "definition": "The highest point of the lowest path that was found on which the guest can travel without end in at least one direction, counted from the defect's lowest form (a form is a relaxed local minimum), at a fixed charge and spin. As for diffusion in equilibrium, the path needn't pass through that form, though a guest that starts there has to get out of it first. The guest may take a host atom's site while that atom stays beside it (within 3.3 Å for the lowest form, unless the path has a lower one, and about 4.5 Å on the way, or 0.3 Å more in the larger cell). It leaves out the energy to form the defect, and any trapping at others.", "method": "Plane-wave PAW DFT in our DFT code, on the host's r²SCAN lattice, with the supercell fixed and all atoms free. Forms were relaxed from many starts and joined by climbing-image elastic bands, in r²SCAN at 420 eV, in 90 sites with one mean-value k-point. The search then went on from its low forms and hops in 240 sites with one mean-value k-point. In all it took 207 relaxations and 182 bands in r²SCAN. r²SCAN's barrier is from single points on the deciding structures, at 520 eV with 2×2×2 k-points. HSE06's adds to each of those the change from r²SCAN to HSE06 in the 90-site cell, where both relaxed the forms and the bands. HSE06 had no search of its own. The barrier has no spin polarisation. Single points at 420 eV, with the searches' k-points, then tested the lowest form and the highest saddle against r²SCAN's triplet and, if that lay under 2.5 eV above, against a start with opposite spins. Warnings about magnetism can come from those. A charged cell has a uniform background, and no correction, which would nearly cancel in a barrier. There is no zero-point, thermal, spin–orbit or added dispersion term.", "known_errors": "Against measured barriers of interstitials, r²SCAN missed 13 in covalent semiconductors, mostly silicon, by 0.11 eV on average (at worst 0.75 too low); 5 of H, Li and He in TiO₂, SnO₂ and In₂O₃ by 0.42 eV on average (at worst 1.15 too low); and 10 loosely measured ones, most in nitrides, by 0.43 eV on average (at worst 1.15 too low). HSE06 did about as well. None was of a halogen or in HfO₂, ZrO₂ or Al₂O₃, and a measured barrier can include trapping or be along a harder direction. The search can miss a lower form or path. A second one, with other random starts and twice the effort, moved 3 of 97 barriers by over 0.1 eV. VASP, on the same structures, came within 0.02 eV of 18 r²SCAN barriers of closed-shell defects in hosts with a gap, on average, and 0.11 at worst.", "doubts": ["Some of these results are doubtful; see the notes after them."], "migration_barrier_eV": {"r2SCAN": 0.75, "HSE06": 0.7}, "r2SCAN_barrier_is_for_travel": "along [0 1 0]", "directions": {"about": "These are r²SCAN's as relaxed, and those by extent count from form A. Directions and planes are in the conventional cell, and stand for their equivalents, which together may span more dimensions than one path does. All but the lowest had a lighter search, and so are upper bounds.", "r2SCAN_barriers_by_extent_of_travel_eV": {"along [0 1 0]": 0.75, "within the (1 0 0) plane": 3.12, "in all three dimensions": 3.13}, "if_it_never_rests_on_a_host_site": {"r2SCAN_barrier_eV": 0.29, "from_a_form_whose_r2SCAN_energy_is_eV": 0.46, "which_is": "Br 1.0 Å from a site of O, with a displaced O atom 2.5 Å from it. Nearest to the guest are 3 Ga at 2.43 to 2.48 Å, 7 O at 2.47 to 2.99 Å, 2 Ga at 2.81 Å and 1 Ga at 3.03 Å."}}, "path": {"about": "Structures and energies here are r²SCAN's as relaxed, before the final single points, and energies count from form A. A letter stands for all of a form's copies by symmetry, and a hop may be taken either way. Up to five of the lowest forms are listed, with those on the path. Other atoms than those named may lie well off their sites.", "forms": {"A": {"r2SCAN_energy_eV": 0.0, "is": "Br 0.4 Å from a site of O, with a displaced O atom 3.2 Å from it. Nearest to the guest are 3 Ga at 2.41 to 2.52 Å, 5 O at 2.87 to 3.01 Å and 1 Ga at 2.90 Å."}, "B": {"r2SCAN_energy_eV": 0.46, "is": "Br 1.0 Å from a site of O, with a displaced O atom 2.5 Å from it. Nearest to the guest are 3 Ga at 2.43 to 2.48 Å, 7 O at 2.47 to 2.99 Å, 2 Ga at 2.81 Å and 1 Ga at 3.03 Å."}, "C": {"r2SCAN_energy_eV": 0.56, "is": "Br between the sites, with a displaced O atom 2.4 Å from it. Nearest to the guest are 1 O at 2.40 Å, 5 Ga at 2.42 to 2.67 Å, 4 O at 2.61 to 2.71 Å, 1 Ga at 2.91 Å and at least 1 O at 2.97 Å."}, "D": {"r2SCAN_energy_eV": 0.57, "is": "Br 0.4 Å from a site of O, with a displaced O atom 2.8 Å from it. Nearest to the guest are 3 Ga at 2.34 to 2.47 Å and 4 O at 2.76 to 2.89 Å."}, "E": {"r2SCAN_energy_eV": 0.57, "is": "Br 0.4 Å from a site of O, with a displaced O atom 3.1 Å from it. Nearest to the guest are 4 Ga at 2.44 to 2.58 Å and 7 O at 2.83 to 3.01 Å."}}, "hops": [{"hop": 1, "between": ["B", "B"], "largest_moves": "Br by 1.4 Å, O by 1.1 Å and O by 1.1 Å", "r2SCAN_energies_along_it_eV": [0.46, 0.52, 0.66, 0.75, 0.66, 0.52, 0.46], "is_the_highest": true}, {"hop": 2, "between": ["B", "B"], "largest_moves": "O by 1.2 Å and Br by 0.7 Å", "r2SCAN_energies_along_it_eV": [0.46, 0.53, 0.58, 0.57, 0.46]}], "a_sequence_of_hops_that_repeats": [1, 2], "at_the_highest_saddle": "Nearest to the guest are 2 Ga at 2.39 Å, 2 O at 2.51 Å, 2 Ga at 2.66 to 2.67 Å and 4 O at 2.74 to 2.79 Å.", "r2SCAN_top_of_the_lowest_path_found_that_passes_through_A_as_relaxed_eV": 1.25}, "r2SCAN_as_relaxed_by_sites_in_the_supercell_eV": {"90": 0.54, "240": 0.75, "90, for the larger cell's form and saddle": 0.54}, "structures": {"about": "The cells are the host's r²SCAN ones. The atoms are those within 4.5 Å of the guest, in Å from it, as r²SCAN relaxed them. The saddle needn't lie beside the lowest form.", "space_group": "C2/m (12)", "conventional_cell_ang": [[12.255, 0.0, 0.0], [0.0, 3.039, 0.0], [-1.386, 0.0, 5.64]], "supercell_ang": [[13.641, 0.0, -5.64], [-2.772, 9.117, 11.281], [-2.772, -9.117, 11.281]], "lowest_form": ["Br 0.00 0.00 0.00", "Ga -1.05 -0.03 -2.17", "Ga -0.78 -1.74 1.59", "Ga -0.90 1.60 1.74", "O 1.08 1.50 2.20", "Ga 2.32 1.58 0.70", "O 2.17 -1.61 -1.03", "O 1.17 -1.62 2.12", "O -0.92 -0.09 2.85", "O -1.78 1.57 -1.84", "O 2.50 1.27 -1.14", "O 0.55 -0.09 -3.00", "Ga 2.54 -1.55 0.78", "O -1.87 -1.61 -1.88", "O -0.39 -3.12 0.28", "O 1.12 2.96 -0.16", "O -2.62 -1.61 1.06", "Ga -0.57 2.98 -1.26", "O -1.20 3.02 0.50", "O -2.74 1.34 1.29", "Ga 2.56 -0.14 -2.29", "Ga -0.82 -3.09 -1.51", "O 3.40 0.02 1.13", "Ga 1.02 -0.04 3.53", "Ga -3.68 -0.12 0.79", "O 0.60 2.96 -2.82", "O -4.04 -0.05 -1.00", "O 0.51 -3.09 -2.81", "Ga 2.33 3.01 -1.89", "O -0.89 -3.16 2.87", "O -0.95 3.02 3.03"], "highest_saddle": ["Br 0.00 0.00 0.00", "Ga -1.87 0.80 -1.26", "Ga 1.87 -0.80 1.26", "O -2.26 0.88 0.66", "O 2.26 -0.88 -0.66", "Ga 1.75 0.81 -1.84", "Ga -1.75 -0.81 1.84", "O -0.42 0.83 -2.58", "O 0.42 -0.83 2.58", "O 1.37 2.33 -0.67", "O -1.37 -2.33 0.67", "Ga 1.66 2.27 1.14", "Ga -1.66 -2.27 -1.14", "O 2.71 0.81 1.52", "O -2.71 -0.81 -1.52", "O 0.26 2.24 2.39", "O -0.26 -2.24 -2.39", "Ga -1.73 2.33 1.81", "Ga 1.73 -2.33 -1.81", "O -1.75 0.71 3.20", "O 1.75 -0.71 -3.20", "Ga 0.17 0.71 3.85", "Ga -0.17 -0.71 -3.85", "O -2.71 2.38 -1.57", "O 2.71 -2.38 1.57", "O -1.26 3.79 0.61", "O 1.26 -3.79 -0.61", "O 3.64 0.89 -1.63", "O -3.64 -0.89 1.63", "O 1.74 2.29 -3.22", "O -1.74 -2.29 3.22", "Ga -1.66 3.84 -1.18", "Ga 1.66 -3.84 1.18", "Ga 4.27 -0.80 -1.15", "Ga -4.27 0.80 1.15"]}, "notes_on_the_results": {"doubts": ["In r²SCAN a form with the displaced host atom further from the guest, or the host further rearranged, lies up to 0.2 eV below the lowest compact form. It isn't the zero here, so the barrier may be too low by that much, or the defect may break up before it travels."]}, "warnings_in_any_run_including_those_set_aside": {"cutoff_below_recommended": "The cutoff of 420 eV is below the recommended 500 eV.", "neb_end_point": "The first end point is at least 1.105 eV higher than another geometry on the same side of the energy maximum, so the barrier from this end point is underestimated.", "lost_moment": "An atom or the cell lost its initial magnetic moment."}, "run_times": ["a first look at one charge, with several r²SCAN relaxations side by side, in our DFT code (91 atoms): 277 s on 16 vCPUs (AMD EPYC).", "a stretch of the search, which is many r²SCAN relaxations and elastic bands, in our DFT code, 7 runs (91 to 241 atoms): 2,416 to 6,787 s each on 16 vCPUs (AMD EPYC).", "r²SCAN single point, in our DFT code, 2 runs (91 atoms): 19 to 22 s each on 16 vCPUs (AMD EPYC).", "r²SCAN single point, at the higher cutoff and on the finer mesh, in our DFT code, 3 runs (241 atoms): 240 to 266 s each on 16 vCPUs (AMD EPYC).", "relaxations in r²SCAN and then in HSE06, in our DFT code (91 atoms): 119 s on 16 vCPUs (AMD EPYC).", "elastic bands in r²SCAN and then in HSE06, with their ends' relaxations, in our DFT code, 2 runs (91 atoms): 350 to 362 s each on 16 vCPUs (AMD EPYC).", "HSE06 single point, in our DFT code (91 atoms): 52 s on 16 vCPUs (AMD EPYC).", "r²SCAN single points that test a closed shell against spin-polarised states, in our DFT code, 3 runs (91 to 241 atoms): 41 to 336 s each on 16 vCPUs (AMD EPYC)."]}